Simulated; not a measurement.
{"material": "amorphous SiO₂/largely crystalline HfO₂ with an oxide layer of Pr, at 10.9×10¹⁴ cations/cm²", "family": "thinner and thicker dipole layers between amorphous silica and largely crystalline hafnia", "design": {"dopant": "Pr", "codopant": null, "share": 50, "cations": 12}, "added_cations_1e14_per_cm2": {"Pr": 10.88}, "method": "Learned potentials made this structure. NEP89 quenched the two films, and PET-MAD relaxed them, and then, with every mass set to 25 u, melted the middle of the stack at 5000 K, held it at 3200 K for 4.5 ps, cooled it to 1400 K in 9 ps and then to 100 K, and relaxed it. r²SCAN in our DFT code at 500 eV (PAW, Γ point, dipole correction) then relaxed it for up to 12 steps, towards 0.12 eV/Å. Atoms tagged 0 stayed where the potentials put them, and those tagged 2 moved as one body. The undoped stacks' and crystalline oxides' values were calculated beforehand in our DFT code, with the same PAW files. A threshold shift is the vacuum step of a blank, which is the same stack with a layer of HfO₂, less this stack's. The learned potential is poor for open 4f shells, so it melted La in place of Pr, and only the DFT relaxation tells the two apart. There Pr is trivalent, with its 4f electrons held in the core, so their levels are left out of the gap. The blank's layer has as many cations as this one. What HSE06 adds to the blank is taken from a blank with eight. No cell was tested for whether bonds still join the silica to the hafnia.", "check_against_measurements": "At this dose the method failed its check. With La, Al and Y, mean shifts from the blank were 0.37 V off, where predicting no shift gives 0.29, though the three came out in the measured order. From the stack with no layer, which wasn't the check's zero, they were 0.20 V off. The measured values were interpolated or scaled from other doses, and the other elements and quantities are unchecked at this one. No measured shift was compared for Pr.", "limits": "There is no silicon channel, gate metal or fixed charge, and the layer was put at the interface by hand. The potentials have no explicit long-range electrostatics. PET-MAD's energies favour large dipoles more than r²SCAN's do, so it probably exaggerates differences between layers. The slab's free faces can set its gap. The melt's height is fixed by an assumed volume for each oxide, which the added thickness mostly repeats.", "note": "This is one small glass. Its step scatters from glass to glass by 0.6 to 1.2 V, depending on the layer, so only the mean of many is a prediction. A state's shares are as our DFT code divides it among the atoms, and another division would give other shares.", "caution": "Some of these results are doubtful; see the notes after them.", "zero_of_the_shifts": "The blank only adds HfO₂ to HfO₂, which should shift nothing, yet its vacuum step lies 0.41 ± 0.05 V from that of the stack with no layer, for an unknown cause. So the zero of these shifts is unsure by about that much, and those from the blank were mostly more negative than the measured ones.", "threshold_shift_of_all_cells_V": {"mean": -0.858, "standard_error": 0.08, "cells": 127, "mean_from_the_stack_with_no_layer": -0.445}, "r2SCAN": {"vacuum_step_hafnia_less_silica_eV": -1.042, "slab_gap_eV": 4.142, "highest_filled_state_shares": {"O": 0.95, "Si": 0.0, "Hf": 0.02, "Pr": 0.02}, "lowest_empty_state_shares": {"O": 0.42, "Si": 0.02, "Hf": 0.06, "Pr": 0.5}, "threshold_shift_V": -0.941, "largest_force_left_eV_per_angstrom": 0.193, "dopants": {"Pr": {"effective_coordination_number": 5.9, "oxygen_bond_angstrom": 2.45, "share_of_its_oxygens_on_Si": 0.41, "share_of_its_oxygens_on_Hf": 0.57}}, "Si_O_Si_bridges": 41, "oxygens_on_one_Si": 14, "O_O_bonds": 0}, "structure_from_the_learned_potentials": {"cell_angstrom": [10.5, 10.5, 31.0], "elements": "O Si O O O O O O O O O O O Si Si Si O O Si Si O O O O Si Si O Si Si O Si O Si O O O O Si O Si Si O O O Si O O O O O Si O O O O O O O Si O Si O Si O O Si Si Si Si O O O Hf O O Hf Hf O O O O O O O O O O O O Hf O O O Hf O Hf O O O O O O Hf O Hf O O Hf Hf Hf O O Hf O O O Hf Hf O O O O Hf O Hf Hf O Hf O Hf O Hf O O Hf Hf O O O Hf O O O Hf Pr Pr Pr O O O Pr Pr O O Pr O O O Pr O Pr O O Pr O O Pr O O O Pr O Pr O", "tags": "011001110001000011001101111100011001001110000010100101100001111000110011111211222221112122211112112122211122112122221122112121221122211222111212111111111111111111111111111111", "positions_angstrom": [[9.02, 7.674, 6.125], [8.715, 8.816, 12.215], [3.423, 6.903, 10.662], [6.569, 7.898, 8.735], [5.704, 0.952, 7.776], [2.118, 8.821, 12.759], [8.67, 7.462, 13.102], [2.819, 1.597, 9.845], [7.184, 9.766, 6.187], [5.627, 4.313, 5.559], [6.888, 3.154, 7.443], [0.875, 2.709, 11.046], [9.786, 10.264, 6.084], [10.114, 6.482, 6.463], [3.222, 9.884, 6.405], [6.782, 3.162, 5.815], [10.234, 9.472, 11.97], [10.22, 4.31, 12.646], [4.653, 4.762, 6.824], [9.652, 3.538, 6.099], [5.816, 5.97, 10.493], [0.882, 7.543, 10.698], [3.261, 10.345, 7.957], [5.882, 2.469, 9.827], [8.2, 6.893, 14.57], [1.998, 6.63, 9.979], [1.728, 9.861, 10.191], [10.333, 6.697, 16.579], [9.175, 4.836, 8.721], [6.327, 1.685, 5.325], [5.993, 0.391, 6.252], [7.044, 10.472, 9.823], [1.241, 8.948, 11.447], [0.166, 2.249, 5.958], [3.303, 5.57, 6.4], [0.011, 8.3, 16.653], [5.41, 5.811, 7.79], [2.508, 6.942, 6.817], [5.469, 0.769, 11.818], [2.382, 2.049, 11.352], [7.607, 9.022, 9.382], [2.224, 7.022, 8.409], [3.272, 8.268, 6.324], [9.987, 6.098, 8.055], [8.67, 9.215, 6.615], [1.891, 0.118, 5.784], [8.204, 8.374, 10.743], [4.352, 3.371, 7.661], [7.786, 2.005, 11.471], [10.084, 5.055, 5.652], [0.534, 0.724, 6.487], [9.544, 4.391, 10.216], [1.067, 7.062, 6.105], [2.721, 3.841, 14.188], [7.506, 8.007, 15.506], [8.748, 9.251, 8.237], [8.274, 3.358, 5.243], [9.363, 3.619, 7.682], [5.638, 2.512, 8.25], [3.479, 3.15, 11.773], [6.538, 1.236, 10.728], [8.048, 10.054, 12.998], [0.359, 4.247, 11.146], [4.597, 10.316, 5.685], [0.81, 0.624, 8.116], [6.348, 6.304, 8.99], [3.931, 3.901, 13.145], [4.721, 6.589, 11.551], [2.168, 0.381, 9.006], [7.698, 5.417, 8.985], [9.382, 6.339, 17.811], [1.519, 5.129, 10.424], [9.517, 6.833, 21.376], [8.072, 2.487, 14.184], [6.448, 9.507, 19.768], [2.069, 0.792, 25.324], [3.753, 3.016, 19.006], [0.98, 6.31, 21.166], [3.818, 7.19, 25.756], [3.818, 9.997, 25.696], [7.316, 9.999, 25.704], [7.319, 1.941, 25.754], [3.818, 4.748, 25.702], [7.249, 3.539, 22.067], [8.894, 5.303, 20.355], [0.127, 8.59, 22.179], [9.058, 4.794, 23.748], [4.878, 7.557, 17.437], [9.067, 7.516, 23.94], [9.067, 0.794, 25.326], [5.566, 10.042, 23.743], [2.005, 7.561, 18.552], [8.806, 2.767, 19.515], [5.674, 8.486, 21.272], [4.346, 8.013, 19.768], [2.068, 6.042, 25.328], [2.06, 3.16, 20.08], [4.374, 2.249, 17.295], [9.057, 10.043, 23.742], [7.878, 0.97, 21.318], [7.316, 4.75, 25.71], [5.567, 4.794, 23.747], [5.569, 0.793, 25.328], [5.44, 3.81, 19.81], [5.572, 4.589, 21.658], [3.754, 8.725, 22.054], [3.818, 1.938, 25.754], [0.319, 3.379, 24.228], [0.867, 9.39, 18.21], [2.04, 4.549, 21.543], [2.066, 4.79, 23.746], [1.748, 9.609, 20.081], [3.82, 8.628, 24.225], [2.069, 2.264, 23.937], [5.568, 7.515, 23.943], [2.065, 10.039, 23.741], [5.106, 6.219, 19.012], [9.101, 2.64, 21.423], [0.316, 9.998, 25.694], [0.319, 7.19, 25.754], [6.859, 0.15, 17.286], [0.324, 3.546, 22.133], [0.319, 8.627, 24.224], [9.241, 8.311, 20.083], [7.318, 3.384, 24.231], [9.144, 9.896, 21.552], [7.32, 7.192, 25.757], [3.819, 3.379, 24.228], [3.825, 3.543, 22.139], [2.498, 7.734, 20.567], [0.32, 1.939, 25.753], [9.067, 6.044, 25.331], [5.57, 2.266, 23.942], [6.811, 5.712, 18.143], [8.526, 4.528, 18.394], [5.569, 6.043, 25.332], [9.068, 2.267, 23.94], [0.317, 4.748, 25.699], [3.836, 4.985, 18.018], [3.001, 6.675, 16.811], [3.511, 5.77, 20.739], [2.068, 7.513, 23.939], [4.159, 1.201, 19.803], [7.318, 8.633, 24.228], [5.114, 7.719, 14.624], [9.815, 1.354, 12.72], [7.461, 4.111, 12.614], [5.318, 3.237, 13.76], [5.3, 7.814, 12.37], [1.191, 5.819, 16.417], [6.196, 0.839, 13.881], [6.689, 1.436, 19.328], [0.182, 1.516, 14.861], [9.801, 3.696, 16.966], [7.918, 8.573, 17.935], [10.437, 0.973, 21.469], [4.574, 10.231, 15.118], [4.461, 5.377, 12.63], [2.287, 0.819, 21.512], [6.071, 6.453, 20.972], [5.528, 4.039, 16.188], [7.566, 8.532, 22.132], [2.925, 8.198, 15.615], [8.953, 1.595, 16.607], [9.583, 6.25, 15.174], [7.25, 3.111, 17.479], [0.574, 3.966, 14.948], [1.97, 1.058, 12.539], [7.135, 5.685, 14.339], [9.611, 10.359, 18.189], [4.405, 10.101, 17.552], [2.101, 10.451, 17.188], [2.211, 10.229, 14.586], [4.23, 5.793, 15.483]]}, "structure_after_r2SCAN": {"cell_angstrom": [10.5, 10.5, 31.0], "elements": "O Si O O O O O O O O O O O Si Si Si O O Si Si O O O O Si Si O Si Si O Si O Si O O O O Si O Si Si O O O Si O O O O O Si O O O O O O O Si O Si O Si O O Si Si Si Si O O O Hf O O Hf Hf O O O O O O O O O O O O Hf O O O Hf O Hf O O O O O O Hf O Hf O O Hf Hf Hf O O Hf O O O Hf Hf O O O O Hf O Hf Hf O Hf O Hf O Hf O O Hf Hf O O O Hf O O O Hf Pr Pr Pr O O O Pr Pr O O Pr O O O Pr O Pr O O Pr O O Pr O O O Pr O Pr O", "tags": "011001110001000011001101111100011001001110000010100101100001111000110011111211222221112122211112112122211122112122221122112121221122211222111212111111111111111111111111111111", "positions_angstrom": [[9.02, 7.674, 6.125], [8.797, 8.896, 12.136], [3.521, 7.154, 10.586], [6.569, 7.898, 8.735], [5.704, 0.952, 7.776], [2.064, 8.923, 12.802], [8.942, 7.48, 12.909], [2.895, 1.616, 9.76], [7.184, 9.766, 6.187], [5.627, 4.313, 5.559], [6.888, 3.154, 7.443], [1.011, 2.769, 10.952], [9.786, 10.264, 6.084], [10.114, 6.482, 6.463], [3.222, 9.884, 6.405], [6.782, 3.162, 5.815], [10.252, 9.618, 11.808], [10.481, 4.409, 12.576], [4.653, 4.762, 6.824], [9.652, 3.538, 6.099], [5.811, 5.941, 10.482], [0.937, 7.564, 10.742], [3.261, 10.345, 7.957], [5.945, 2.5, 9.814], [8.811, 6.92, 14.442], [2.095, 6.732, 9.989], [1.796, 9.861, 10.183], [11.092, 7.012, 16.247], [9.175, 4.836, 8.721], [6.327, 1.685, 5.325], [5.993, 0.391, 6.252], [7.058, 10.51, 9.793], [1.267, 9.0, 11.454], [0.166, 2.249, 5.958], [3.303, 5.57, 6.4], [0.798, 8.617, 16.296], [5.41, 5.811, 7.79], [2.508, 6.942, 6.817], [5.57, 0.838, 11.84], [2.538, 2.113, 11.264], [7.591, 9.047, 9.367], [2.224, 7.022, 8.409], [3.272, 8.268, 6.324], [9.987, 6.098, 8.055], [8.67, 9.215, 6.615], [1.891, 0.118, 5.784], [8.205, 8.411, 10.715], [4.352, 3.371, 7.661], [7.904, 2.026, 11.453], [10.084, 5.055, 5.652], [0.534, 0.724, 6.487], [9.637, 4.449, 10.221], [1.067, 7.062, 6.105], [3.332, 3.73, 14.3], [8.165, 8.029, 15.402], [8.748, 9.251, 8.237], [8.274, 3.358, 5.243], [9.363, 3.619, 7.682], [5.638, 2.512, 8.25], [3.635, 3.19, 11.714], [6.613, 1.284, 10.722], [8.112, 10.04, 13.039], [0.54, 4.313, 11.058], [4.597, 10.316, 5.685], [0.81, 0.624, 8.116], [6.348, 6.304, 8.99], [4.229, 4.001, 13.007], [4.753, 6.685, 11.521], [2.168, 0.381, 9.006], [7.698, 5.417, 8.985], [10.131, 6.701, 17.483], [1.69, 5.19, 10.361], [10.366, 7.196, 21.052], [8.495, 2.641, 14.082], [7.347, 9.857, 19.488], [2.971, 1.189, 24.933], [4.584, 3.385, 18.632], [1.821, 6.67, 20.849], [4.72, 7.588, 25.365], [4.72, 10.395, 25.306], [8.219, 10.397, 25.313], [8.222, 2.338, 25.364], [4.721, 5.145, 25.311], [8.137, 3.915, 21.7], [9.741, 5.635, 20.062], [1.012, 8.979, 21.784], [9.961, 5.192, 23.357], [5.56, 7.968, 17.08], [9.969, 7.913, 23.55], [9.97, 1.191, 24.936], [6.469, 10.44, 23.352], [2.798, 7.889, 18.249], [9.563, 3.093, 19.147], [6.528, 8.839, 20.964], [5.171, 8.483, 19.438], [2.971, 6.44, 24.938], [2.922, 3.487, 19.745], [5.083, 2.545, 16.945], [9.96, 10.441, 23.352], [8.738, 1.339, 21.026], [8.218, 5.148, 25.319], [6.47, 5.192, 23.356], [6.472, 1.19, 24.937], [6.293, 4.075, 19.488], [6.473, 4.946, 21.268], [4.611, 9.099, 21.716], [4.72, 2.336, 25.363], [1.221, 3.776, 23.838], [1.551, 9.673, 17.949], [2.906, 4.932, 21.164], [2.968, 5.187, 23.355], [2.594, 9.992, 19.721], [4.722, 9.026, 23.835], [2.971, 2.661, 23.546], [6.471, 7.913, 23.552], [2.968, 10.436, 23.35], [5.846, 6.668, 18.655], [9.973, 3.009, 21.037], [1.218, 10.395, 25.303], [1.221, 7.588, 25.363], [7.525, 0.506, 17.001], [1.213, 3.905, 21.752], [1.221, 9.025, 23.834], [10.16, 8.621, 19.68], [8.221, 3.781, 23.84], [10.014, 10.263, 21.114], [8.222, 7.589, 25.366], [4.721, 3.777, 23.837], [4.708, 3.95, 21.765], [3.306, 8.131, 20.242], [1.222, 2.336, 25.362], [9.969, 6.442, 24.941], [6.473, 2.663, 23.552], [7.612, 6.237, 17.94], [9.244, 4.914, 18.1], [6.472, 6.441, 24.941], [9.971, 2.665, 23.549], [1.219, 5.146, 25.309], [4.679, 5.305, 17.668], [3.717, 6.955, 16.449], [4.326, 6.163, 20.3], [2.97, 7.91, 23.548], [4.992, 1.532, 19.477], [8.22, 9.03, 23.838], [5.838, 8.215, 14.481], [10.092, 1.412, 12.685], [7.942, 4.284, 12.361], [5.8, 3.588, 13.357], [5.515, 7.829, 12.288], [1.916, 6.075, 16.132], [6.579, 1.232, 13.786], [7.454, 1.791, 19.096], [0.627, 1.736, 14.708], [10.488, 4.046, 16.71], [8.648, 8.872, 17.653], [11.29, 1.347, 21.025], [5.085, 10.512, 14.995], [4.19, 5.537, 12.504], [3.12, 1.245, 21.118], [6.859, 6.836, 20.63], [6.215, 4.356, 15.801], [8.485, 8.847, 21.749], [3.547, 8.408, 15.233], [9.527, 1.93, 16.429], [10.338, 6.508, 14.859], [7.913, 3.557, 17.23], [1.133, 4.198, 14.744], [2.108, 1.118, 12.423], [7.885, 5.598, 14.312], [10.298, 10.659, 17.93], [5.069, 10.46, 17.397], [2.742, 10.749, 16.909], [2.675, 10.424, 14.47], [5.013, 6.165, 15.144]]}, "notes_on_the_results": {"known_limit": "Where our DFT code holds a lanthanide's 4f shell in the core, it uses pslibrary's PAW files with an added f projector. That projector was set by agreement with VASP, so a repeat in VASP isn't wholly independent. "}, "run_times": ["melt and quench of 2 cells with the learned potential PET-MAD, 64 runs (174 atoms): 2,315 to 6,805 s each on 4 vCPUs (AMD EPYC, Intel Xeon).", "r²SCAN relaxation in our DFT code, 128 runs (174 atoms): 188 to 1,014 s each on 16 vCPUs (AMD EPYC, Intel Xeon).", "HSE06 single point in our DFT code, 4 runs (174 atoms): 614 to 946 s each on 16 vCPUs (AMD EPYC, Intel Xeon)."]}